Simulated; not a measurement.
{"formula": "Rb2CeNpS6", "space_group": "Fm-3m", "property": "altermagnetism and spin splitting", "method": {"name": "r²SCAN+rVV10", "program": "dft", "known_error": "Its classing of a given order agreed with a second analysis for all 137 antiferromagnets in our tests, so it is as sure as the calculated order and structure."}, "notes": ["In the calculated order, spins are opposed in half of the Np–Np pairs at 7.36 Å and in all at 10.40 Å. The real crystal's pattern can be another.", "The values leave out spin–orbit coupling.", "The remaining notes are on the crystal's structure and ground state.", "r²SCAN leaves the 4f electron of trivalent Ce at the Fermi level, which can make an insulator a metal. A partly filled 4f shell has several states in r²SCAN, and a calculation can end in one that is up to 0.1 eV per atom above the lowest.", "A partly filled 5f shell has several states in r²SCAN, and a calculation can end in one that is up to 0.1 eV per atom above the lowest, with another gap and another ranking of the magnetic orders.", "The moments on neptunium are the spins alone, without the orbital moment, which opposes the spin and is usually as large or larger. The real moments on neptunium, and their order, may be quite different, or they may vanish.", "r²SCAN puts the filled 5f levels of neptunium too high and the empty ones too low, so the real gap may be much wider than r²SCAN's.", "With spin–orbit coupling a gap in r²SCAN+rVV10 is usually too narrow, so it needn't be nearer the real one than the gap without.", "r²SCAN+rVV10 can choose the wrong magnetic order, or give one to a crystal that really has none."], "caution": "The crystal's structure or ground state is in some doubt; see the notes after the results.", "structure": {"cell": {"a": 10.404}, "sites": [["Rb", "8c", 0.25, 0.25, 0.25], ["Ce", "4a", 0, 0, 0], ["Np", "4b", 0.5, 0.5, 0.5], ["S", "24e", 0.2577, 0, 0]], "relaxed_in": "r²SCAN+rVV10", "starting_structure": "a calculated one from the Alexandria database"}, "values": {"is_altermagnet": false, "largest_spin_moment_within_a_sphere_μB": 1.58}, "ground_state": {"method": "r²SCAN+rVV10", "program": "dft", "energy_above_hull_meV_per_atom": 146, "magnetic_order": "antiferromagnetic"}, "notes_on_the_results": {"notes": ["It isn't an altermagnet, since a translation takes one spin's atoms to the other's, which makes the two spins' bands the same at every k-point. None of the orders that were searched is one.", "The remaining notes are on the crystal's structure and ground state.", "Its Ce comes out tetravalent, with no moment, which is doubtful in a compound without N, O, F or Cl: in our tests Ce was trivalent in all 30 such compounds that had a gap and a measured structure, though most of their formulas ask for that. So the real crystal, if it exists, may have moments on Ce, and then a narrower gap or none, whatever the method's usual error."]}}